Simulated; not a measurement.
{"series": "Knocking atoms off Si₀.₅Ge₀.₅(100)-(2×1), with one H on each dimer atom, then modified (H replaced by Cl: 4 in the cell, or 3.3 per nm²), along the normal", "what_changes": "the kicked atoms", "about": "These values are gathered from the members' own records, and the series may have further members that aren't given here. A pair of members is compared in the methods that have both. The methods disagree on it if two put it in opposite orders, each by more than any stated margin, and it's otherwise too close to tell if one is within that margin. Signs are counted likewise. A percentage is null where the mean size is within the margin. Agreement between methods doesn't show that they're right.", "quantities": [{"quantity": "the least kick that takes it off, in eV", "methods_and_checks": ["Molecular dynamics in r²SCAN in VASP, on few k-points, with each threshold found to within 3%. Where surfaces are compared, each has one site, chosen for its few bonds to the host, and beside a foreign atom if any is. It needn't be the easiest site. A group's atoms all get the same velocity, and the threshold for a recoil of just one of them could be quite different. A sample was searched again in other functionals. Three thresholds in r²SCAN were checked against electron-beam damage. A threshold's largest part is the energy to free an atom, which was checked by 24 elements' cohesive energies, without zero-point or spin–orbit terms. In r²SCAN those are a mean of 0.36 eV (6%) off, and the differences between elements 0.51 eV (25%), of which 94% have the right sign. The three thresholds meet the marks that were set beforehand, and those differences miss theirs, of 20%. Neither check has a surface of this sort, so it's unchecked."], "members": [{"member": "Cl from atom 78, with 1 bond to Si", "r²SCAN": 4.98}, {"member": "SiCl from atom 68, with 3 bonds to Ge", "r²SCAN": 7.84, "PBEsol": 7.7, "RPBE": 6.46}, {"member": "SiCl from atom 70, with 3 bonds to Ge and Si", "note": "After a weaker kick it comes back while moving fast sideways, and might then bounce off.", "r²SCAN": 9.09}]}, {"quantity": "the frozen removal energy, in eV", "methods_and_checks": ["In VASP, on few k-points. The energy to take the kicked atoms far away with every atom frozen, theirs and the slab's, as single points on the r²SCAN structure. The slab and the free atoms are each neutral, and each the lowest that a few starting spins led to. The other methods start from r²SCAN's electronic states, and only rVV10 has long-range dispersion. Nothing relaxes, so it's more than a desorption energy. It can't be measured."], "members": [{"member": "Cl from atom 78, with 1 bond to Si", "r²SCAN": 4.15, "r²SCAN+rVV10": 4.25, "PBEsol": 4.42, "RPBE": 3.92, "HSE06": 4.16}, {"member": "SiCl from atom 68, with 3 bonds to Ge", "r²SCAN": 5.85, "r²SCAN+rVV10": 6.08, "PBEsol": 5.8, "RPBE": 4.93, "HSE06": 5.91}, {"member": "SiCl from atom 70, with 3 bonds to Ge and Si", "r²SCAN": 6.26, "r²SCAN+rVV10": 6.49, "PBEsol": 6.23, "RPBE": 5.44, "HSE06": 6.32}], "agreement": {"margin": 0.1, "all methods": {"on_each_member's_sign": {"agree": 3, "disagree": 0}, "on_each_pair's_order": {"agree": 3, "disagree": 0}}, "r²SCAN+rVV10 against r²SCAN": {"on_each_member's_sign": {"agree": 3, "disagree": 0}, "on_each_pair's_order": {"agree": 3, "disagree": 0}, "mean_difference": 0.187, "mean_absolute_difference_as_percent_of_the_mean_size": 3.4, "mean_absolute_difference_in_changes_between_members_as_percent_of_their_mean_size": 6.2}, "PBEsol against r²SCAN": {"on_each_member's_sign": {"agree": 3, "disagree": 0}, "on_each_pair's_order": {"agree": 3, "disagree": 0}, "mean_difference": 0.0633, "mean_absolute_difference_as_percent_of_the_mean_size": 2.2, "mean_absolute_difference_in_changes_between_members_as_percent_of_their_mean_size": 15.2}, "RPBE against r²SCAN": {"on_each_member's_sign": {"agree": 3, "disagree": 0}, "on_each_pair's_order": {"agree": 3, "disagree": 0}, "mean_difference": -0.657, "mean_absolute_difference_as_percent_of_the_mean_size": 12.1, "mean_absolute_difference_in_changes_between_members_as_percent_of_their_mean_size": 32.7}, "HSE06 against r²SCAN": {"on_each_member's_sign": {"agree": 3, "disagree": 0}, "on_each_pair's_order": {"agree": 3, "disagree": 0}, "mean_difference": 0.0433, "mean_absolute_difference_as_percent_of_the_mean_size": 0.8, "mean_absolute_difference_in_changes_between_members_as_percent_of_their_mean_size": 2.4}}}]}